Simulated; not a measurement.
{"formula": "Ba2CaPt4Sb3", "space_group": "P-4m2", "property": "relaxed structure and formation energy", "method": {"name": "r²SCAN+rVV10", "program": "our DFT code"}, "notes": ["A learned potential took the relaxation's first steps, and DFT finished it. No distortion of lower symmetry was looked for, except any that an order of spins or orbitals brings, so the crystal may be unstable against one.", "The values with spin–orbit coupling rest on a further run, with no atom moved. All the others leave it out. In our tests on six compounds, our DFT code and VASP differed by 0.01 eV per atom on average in the coupling's effect on the formation energy.", "The hull is built from a list of measured and predicted phases of these elements, in the same method. Most of those were relaxed by a learned potential and then loosely by DFT, which in a few left the potential's cell as it was.", "In our tests the cohesive energies of 22 transition metals missed by 0.4 eV per atom on average, and a compound carries its elements' errors in proportion.", "The states at the Fermi level are averaged over about 0.1 eV.", "A label such as Pt1 counts that element's sites, in the structure's order.", "The formation energy is relative to bcc Ba, fcc Ca, fcc Pt and rhombohedral Sb.", "Our list of phases has no other structure of this formula, so none was compared."], "structure": {"cell": {"a": 4.72, "c": 10.934}, "sites": [["Ba", "2g", 0, 0.5, 0.2638], ["Ca", "1a", 0, 0, 0], ["Pt", "1c", 0.5, 0.5, 0.5], ["Pt", "1d", 0, 0, 0.5], ["Pt", "2g", 0, 0.5, 0.8619], ["Sb", "1b", 0.5, 0.5, 0], ["Sb", "2g", 0, 0.5, 0.6197]], "relaxed_in": "r²SCAN+rVV10", "before_relaxation": {"source": "a calculated one from the Alexandria database", "space_group": "P-4m2", "cell": {"a": 4.766, "c": 11.142}, "sites": [["Ba", "2g", 0, 0.5, 0.2646], ["Ca", "1a", 0, 0, 0], ["Pt", "1c", 0.5, 0.5, 0.5], ["Pt", "1d", 0, 0, 0.5], ["Pt", "2g", 0, 0.5, 0.8605], ["Sb", "1b", 0.5, 0.5, 0], ["Sb", "2g", 0, 0.5, 0.6198]]}}, "values": {"formation_energy_eV_per_atom": -0.947, "energy_above_hull_meV_per_atom": 69, "cohesive_energy_eV_per_atom": 4.9, "band_gap_eV": 0.0, "states_at_fermi_level_per_eV_per_atom": 0.44, "unenhanced_sommerfeld_coefficient_mJ_per_K2_per_mol_of_atoms": 1.04, "density_g_per_cm3": 9.95, "volume_Å3_per_atom": 24.36, "magnetic_order": "none", "formation_energy_with_spin_orbit_eV_per_atom": -0.911, "band_gap_with_spin_orbit_eV": 0.0, "states_at_fermi_level_with_spin_orbit_per_eV_per_atom": 0.44, "dimensions_of_bonding": 3, "is_polar": false, "nearest_neighbours_Å": {"Pt–Sb": 2.65, "Ca–Pt": 2.8, "Ba–Pt": 3.5}, "neighbours": {"Ba": "8 Pt (4 at 3.50 and 4 at 3.61 Å), 6 Sb (4 at 3.57 and 2 at 3.73 Å) and 2 Ca at 3.73 Å [1 more Sb at 3.89 Å]", "Ca": "4 Pt at 2.80 Å, 4 Sb at 3.34 Å and 4 Ba at 3.73 Å [distorted cuboctahedron]", "Pt1 and Pt2": "4 Sb at 2.70 Å, 4 Pt at 3.34 Å and 4 Ba at 3.50 Å", "Pt3": "3 Sb (1 at 2.65 and 2 at 2.80 Å), 2 Ca at 2.80 Å and 4 Ba at 3.61 Å", "Sb1": "4 Pt at 2.80 Å, 4 Ca at 3.34 Å and 4 Ba at 3.73 Å [distorted cuboctahedron]", "Sb2": "5 Pt (1 at 2.65 and 4 at 2.70 Å) and 4 Ba at 3.57 Å [1 more Ba at 3.89 Å]"}, "lowest_mixture_of_other_formulas": [{"formula": "BaPtSb", "space_group": "P-6m2", "share_of_atoms": 0.45, "formation_energy_eV_per_atom": -1.071, "structure_is_from": "the Materials Project"}, {"formula": "BaPt2Sb2", "space_group": "C2/m", "share_of_atoms": 0.25, "formation_energy_eV_per_atom": -0.894, "structure_is_from": "our own calculations"}, {"formula": "CaPt2", "space_group": "Fd-3m", "share_of_atoms": 0.15, "formation_energy_eV_per_atom": -0.994, "structure_is_from": "the Materials Project"}, {"formula": "CaPtSb", "space_group": "Pnma", "share_of_atoms": 0.15, "formation_energy_eV_per_atom": -1.077, "structure_is_from": "the Materials Project"}], "energy_above_that_mixture_meV_per_atom": 69}, "notes_on_the_results": {"notes": ["No lower state came from starting with parallel or opposed spins."], "on_the_method": {"known_error": "On compounds with a large volume per atom in our tests, it missed measured formation enthalpies by 0.06 eV per atom and volumes by 1.7% on average. Its competing phases and elements may have used any of our builds. Put on one zero, their energies agreed within 0.13 meV per atom in nine of ten, but about one magnetic run in fifty ended in another state."}}, "run_times": {"relaxation_and_ground_state": ["The learned potential PET-MAD, first guess at the structure, which DFT may not use (10 atoms): 11 s on 4 vCPUs (AMD EPYC).", "Our DFT code, r²SCAN+rVV10 single point, 7 runs (10 atoms): from 15 s (128 k-points, light settings) to 34 s (384 k-points) on 4 vCPUs, summing to 3.0 min.", "Our DFT code, r²SCAN+rVV10 single point, 3 runs (20 atoms, 64 k-points, spin-polarised, light settings): 16 to 18 s each on 16 vCPUs (AMD EPYC), summing to 51 s.", "Our DFT code, r²SCAN+rVV10 relaxation (10 atoms, 144 k-points, 5 steps): 8 s on 16 vCPUs (AMD EPYC).", "Our DFT code, r²SCAN+rVV10 single point with band energies (10 atoms, 196 k-points, bands at 101 k-points): 12 s on 16 vCPUs (AMD EPYC).", "Our DFT code, r²SCAN+rVV10 single point with density of states (10 atoms, 72 k-points, 576-point k-mesh for the density of states): 9 s on 16 vCPUs (AMD EPYC).", "Our DFT code, r²SCAN+rVV10+SOC single point with density of states (10 atoms, 72 k-points, 576-point k-mesh for the density of states): 33 s on 16 vCPUs (AMD EPYC).", "Together these used 43 vCPU-minutes."]}}